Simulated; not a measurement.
{"fragment": "Ni(PF3)", "formula": "NiPF3", "face": "NiSi(111)", "about": "Part of a network of reactions for the thermal atomic layer deposition of NiSi on itself. The slab was cut from the crystal at rev-vdW-DF2's lattice (a = 5.156, b = 3.364, c = 5.600 Å), and is 8.2 Å thick, with its lowest 57% of atoms held and Ni and Si outermost. In rev-vdW-DF2 it had the lowest surface energy, by only 1 to 3%, of 39 endings of 9 low-index faces that aren't polar, each in its smallest cell, at chemical potentials midway between those of the film's equilibria with its two neighbouring solids. In rev-vdW-DF2's tests of this slab with Cl, CO and an adatom, a finer k-mesh than the energies' moved an energy of adsorption by up to 0.01 eV (0.8%), a wider cell (where the site was the same) by 0.009 eV (0.7%), and more held layers by 0.03 eV (2.3%), where the percentages are of those energies' mean size.", "method": "Plane-wave PAW DFT. rev-vdW-DF2 made the structures and vibrations, from starts that learned potentials proposed, and r²SCAN+rVV10, optB88-vdW and RPBE are single points on those structures. optB88-vdW is close kin to rev-vdW-DF2, so their agreement shows little, and RPBE has no dispersion, so it binds large fragments too weakly. A star marks what is adsorbed. Each fragment is alone in its cell on a clean face, where a film that grows is crowded and rough. Energies are electronic, with no zero-point energy unless they say so. The slab is Ni42Si48, with its lowest 51 atoms held, in a cell of 1.16 nm² by 25 Å, with a dipole correction. Its k-mesh is 2×2 shifted for structures and 3×3 shifted for energies, which are extrapolated from a Gaussian smearing of 0.2 eV. Each energy had a search for lower electronic states. rev-vdW-DF2's also tested for a magnet, and the other methods have spin only where it found one. Free molecules and solids were relaxed in rev-vdW-DF2 too, in cells and meshes of their own, and each method has one cutoff for them and the slab. Atoms count as bonded within 1.22 times the sum of their covalent radii plus 0.1 Å, and hollows of different stacking aren't told apart. Wavenumbers are with the slab held still, so by the reduced mass the stretch of a bond to one of its atoms is too low, by up to about half where that atom is much the lighter.", "search": "The learned potential PET-MAD relaxed 112 starts, which were made by docking it at random sites. It then tried 96 changes to the lowest. Another learned potential relaxed 144 more starts. DFT relaxed 5 of the proposed structures.", "known_errors": ["Against 9 binding energies of H, O and small molecules on Ru, Rh and Ir, derived from measurements, the mean absolute error was 0.33 eV (29% of the mean size) in rev-vdW-DF2, 0.49 (43%) in r²SCAN+rVV10, 0.33 (29%) in optB88-vdW and 0.29 (25%) in RPBE. In rev-vdW-DF2, all of them were too strong. RPBE's error is mostly that of NH₃ and two alkanes, which it binds too weakly or not at all. In rev-vdW-DF2, 7 differences between them of over 0.2 eV (0.61 on average) were 25% off, and 100% had the right sign. So rev-vdW-DF2 missed our pass mark (0.2 eV and 25%, with differences under 50% off and 85% right in sign). Trends between faces are barely tested. No measured case had a halogen, a precursor or a large ligand, or was on Mo or a compound.", "In all 26 whole reactions that were checked against tabulated enthalpies (of metal halides, carbonyls and RuO₄), all four methods put the way from the gaseous precursor to the film too far uphill, by a mean 1.6 to 1.9 eV a molecule (47% to 57% of the mean size). Their spread doesn't show this error, and how it's shared among the steps is unknown.", "A random 75 early fragments were searched again, about three times as hard and from another seed. In rev-vdW-DF2 that found a state over 0.1 eV lower (3% of a mean formation energy) in 6 of them, by at most 0.8 eV. The larger ones among them had had about 50 to 65 starts on PET-MAD, where later ones have 112."], "first_starts_that_became_something_else_on_PET-MAD": {"Ni(PF2)* + F*": 23, "Ni(PF)* + 2 F*": 6, "Ni(PF2)F*": 3}, "formation_energy_eV": {"reaction": "Ni(solid) + 3 HF(g) + PH3(g) → Ni(PF3)* + 3 H2(g)", "rev-vdW-DF2": -3.56, "r²SCAN+rVV10": -3.93, "optB88-vdW": -3.66, "RPBE": -2.76, "range": "1.17 eV, 34% of their mean size (0.37 eV without RPBE)", "signs": "agree"}, "in_rev-vdW-DF2": {"bonded": "Ni to 3 Ni and 3 Si", "bonds_to_the_slab_Å": {"Ni1–Si(s)": [2.25, 2.25, 2.29], "Ni1–Ni(s)": [2.47, 2.71, 2.72]}, "own_bonds_Å": {"Ni1–P3": 2.07, "F2–P3": 1.58, "P3–F4": 1.58, "P3–F5": 1.58}, "bader_charge_e": -0.33, "bader_charges_e": {"Ni1": -0.32, "F2": -0.79, "P3": 2.38, "F4": -0.79, "F5": -0.8}, "work_function_eV": {"clean": 4.92, "with_it": 5.09}, "d_band_centre_of_the_bonded_atoms_when_clean_eV": -2.14, "largest_move_of_a_slab_atom_Å": 0.22, "wavenumbers_cm-1": "26 28 34 104 155 165 224 236 316 342 347 494 821 824 826", "poses_and_their_eV_above_it_on_the_structures_mesh": [["Ni to 3 Ni and 3 Si", 0.0], ["Ni to 2 Ni and 3 Si", 0.37]], "structure_Å": "Ni1 0.00 0.00 0.47; F2 0.91 0.80 3.37; P3 -0.04 -0.14 2.53; F4 -1.38 0.16 3.30; F5 0.31 -1.51 3.24; Ni(s) 0.68 -1.61 -1.61; Ni(s) 1.20 1.02 -1.44; Si(s) -0.83 1.86 -0.57; Si(s) -1.23 -1.76 -0.21; Ni(s) -2.60 0.22 -0.26; Si(s) 2.10 -0.69 0.04"}, "run_times": ["a search for a fragment's poses with the learned potential PET-MAD (95 atoms): 1,098 s on 16 vCPUs (AMD EPYC).", "relaxations with a learned potential, and not DFT (95 atoms): 16 s on one shared H100.", "rev-vdW-DF2 relaxation of a slab, 6 runs (90 to 95 atoms): 40 to 396 s each on 16 vCPUs (AMD EPYC, Intel Xeon).", "rev-vdW-DF2 single point on a slab, with a search for lower electronic states, 3 runs (90 to 95 atoms): 27 to 416 s each on 16 vCPUs (AMD EPYC).", "r²SCAN+rVV10 single point on a slab, with a search for lower electronic states, 2 runs (90 to 95 atoms): 126 to 187 s each on 16 vCPUs (AMD EPYC).", "optB88-vdW single point on a slab, with a search for lower electronic states, 2 runs (90 to 95 atoms): 44 to 80 s each on 16 vCPUs (AMD EPYC).", "RPBE single point on a slab, with a search for lower electronic states, 2 runs (90 to 95 atoms): 29 to 59 s each on 16 vCPUs (AMD EPYC).", "rev-vdW-DF2 force constants of an adsorbate by finite differences in the DFT code (95 atoms): 570 s on 16 vCPUs (AMD EPYC)."]}